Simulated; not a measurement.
{"formula": "NaZnHP2O7", "space_group": "P-1", "property": "band gap under pressure", "method": {"name": "r²SCAN, from cells of slightly less and more volume with the shape and atoms relaxed, at 0 K", "program": "dft", "known_error": "In our tests of r²SCAN on nine mostly stiff crystals without moments, the gap's dE/d ln V was on average 1.0 eV from the measured one and its dE/dP 7 meV per GPa, though a soft crystal's error per GPa can be many times that."}, "notes": ["The remaining notes are on the crystal's structure and ground state.", "The gap in r²SCAN is typically 20 to 30% too narrow, by our tests."], "values": {"gap_slope_with_pressure_meV_per_GPa": 66.4, "gap_slope_with_log_volume_eV": -4.27, "least_direct_gap_slope_with_log_volume_eV": -4.56, "hydrostatic_bulk_modulus_GPa": 64.2}, "structure": {"cell": {"a": 6.483, "b": 6.523, "c": 6.687, "alpha": 66.48, "beta": 83.99, "gamma": 87.51}, "sites": [["Na", "2i", 0.159, 0.3118, 0.239], ["Zn", "2i", 0.3528, 0.7177, 0.3769], ["H", "2i", 0.2143, 0.5772, 0.7972], ["P", "2i", 0.1412, 0.2615, 0.7196], ["P", "2i", 0.3784, 0.8352, 0.8647], ["O", "2i", 0.0372, 0.7648, 0.3968], ["O", "2i", 0.0903, 0.3829, 0.8708], ["O", "2i", 0.2094, 0.0149, 0.8777], ["O", "2i", 0.2943, 0.7292, 0.7162], ["O", "2i", 0.3303, 0.3648, 0.554], ["O", "2i", 0.3823, 0.6626, 0.0948], ["O", "2i", 0.4207, 0.048, 0.2477]], "relaxed_in": "r²SCAN", "starting_structure": "a measured one from the Crystallography Open Database"}, "ground_state": {"method": "r²SCAN", "program": "dft", "energy_above_hull_meV_per_atom": 0, "band_gap_eV": 5.5, "magnetic_order": "none"}, "notes_on_the_results": {"notes": ["With 2% less and more volume (steps of 0.02 in ln V), and the shape and atoms relaxed, the pressure changes by +1.36 and −1.21 GPa, which is a bulk modulus of 64.2 GPa. Each 1% of volume changes a by 0.21%, b by 0.36% and c by 0.44%, and the angles too.", "The r²SCAN gap changes by +84 meV when squeezed and by −86 meV when stretched, so dE/d ln V is −4.27 eV and dE/dP is 66.4 meV per GPa.", "The least direct gap changes by +90 meV when squeezed and by −93 meV when stretched, so its dE/d ln V is −4.56 eV and its dE/dP is 71.1 meV per GPa."]}, "run_times": {"this_property": ["r²SCAN relaxation in a fixed cell, 11 runs (24 atoms, 150 k-points): from 26 s (4 steps) to 61 s (8 steps) on 16 vCPUs, summing to 7.1 min.", "r²SCAN single point with band energies, 3 runs (24 atoms, 48 k-points, bands at 70 k-points): 10 to 12 s each on 16 vCPUs (AMD EPYC), summing to 33 s.", "Together these used 2.0 vCPU-hours."]}}